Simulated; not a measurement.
{"formula": "Ba5SrO6", "space_group": "C2/m", "property": "lattice thermal conductivity", "of": {"temperature_K": 300}, "method": {"name": "the phonons' Boltzmann equation with three-phonon, four-phonon and isotope scattering, and wave-like tunnelling between branches, on forces from r²SCAN", "program": "The DFT code, phono3py 4.13 and FourPhonon 1.3, with our own scripts for the force constants", "known_error": "In our tests near 300 K, some in PBEsol, crystals that were too anharmonic for this method or had imaginary modes came out at 0.3 to 4 times the measured value."}, "notes": ["Ba and Sr are ordered here on sites with like surroundings, over which a real sample may mix them at random. The conductivity is the ordered model's. Scattering by disorder is left out, so the disordered alloy's may be several times lower, above all where it mixes unlike masses.", "An element's sites are numbered in the order in which the structure lists them.", "Wavevectors q are in the reciprocal axes of the conventional cell.", "The remaining notes are on the crystal's structure and ground state.", "The gap in r²SCAN is typically 20 to 30% too narrow, by our tests."], "caution": "Some of these results are doubtful; see the notes after them.", "values": {"conductivity_W_per_m_K": null}, "structure": {"cell": {"a": 6.717, "b": 11.636, "c": 6.706, "beta": 109.49}, "sites": [["Ba", "2a", 0, 0, 0], ["Ba", "4g", 0, 0.3355, 0], ["Ba", "4h", 0, 0.1672, 0.5], ["Sr", "2d", 0, 0.5, 0.5], ["O", "4i", 0.2611, 0, 0.7452], ["O", "8j", 0.2415, 0.3398, 0.7439]], "relaxed_in": "r²SCAN", "starting_structure": "a calculated one from the Alexandria database"}, "ground_state": {"method": "r²SCAN", "program": "dft", "energy_above_hull_meV_per_atom": 13, "magnetic_order": "none"}, "notes_on_the_results": {"notes": ["The conductivity isn't settled, since at 300 K the calculated widths of its phonons are on average 8.8% of their frequencies, and we trust this perturbation theory only up to 8%. The fitted force constants give no imaginary phonon.", "The solution itself came to 2.18 W/(m K), as a mean over directions. That and the figures below may be far off, and count as no values. In our tests, crystals that were too anharmonic mostly came out at 0.4 to 0.9 times their measured conductivities, but CuI at 4 times. The force constants were fitted to the forces in 118 randomly displaced supercells, with Born charges found by perturbation theory with r²SCAN.", "By direction, the solution came to 2.24 W/(m K) along a, 2.18 along b and 2.19 along c, and its principal values are 2.09, 2.18 and 2.27. The lowest lies 26° from the normal to a and b.", "The heat capacity is 1.88 MJ/(m³ K). In displacements as large as classical thermal motion's, the cubic forces are 18% of the harmonic ones. The strongest bonds set that figure, which says little of a loosely held atom. Over all the modes, most of which carry little heat, the phonons' widths are on average 8.8% of their frequencies. Four-phonon collisions make 16% of the scattering of those that carry the heat.", "Half of the heat is carried by phonons below 48 cm⁻¹, and nine tenths below 305, in a spectrum that reaches 418. Half is carried by free paths of over 13 nm, in modes that hold 0.99% of the heat capacity. Half is carried by phonons that are faster than 2.3 km/s, and half by those that live longer than 5.2 ps. These medians follow whichever modes still carry the heat, so more scattering can raise them.", "By frequency, in steps of 50 cm⁻¹ from zero, the shares of the heat are 51, 24, 7, 2, 2, 3, 5 and 5%. By branch, counted from the lowest at each wavevector, the first 6 carry 21, 22, 19, 1, 1 and 1%, and the other 30 together 34%.", "These are the 8 modes with the largest shares of the heat on this mesh of 810 wavevectors, each with its number of equivalent wavevectors, its frequency, speed and lifetime, and their joint share: branch 1 at q = (0, 1/5, 0), ×2, 14 cm⁻¹, 2.5 km/s, 190 ps, 5.2%; branch 1 at q = (1/9, 0, −1/9), ×2, 17 cm⁻¹, 2.4 km/s, 120 ps, 3.2%; branch 3 at q = (1/9, 0, 0), ×2, 27 cm⁻¹, 4.6 km/s, 33 ps, 3.1%; branch 1 at q = (1/9, 1/5, 0), ×4, 20 cm⁻¹, 2.4 km/s, 64 ps, 2.8%; branch 3 at q = (0, 0, 1/9), ×2, 27 cm⁻¹, 4.6 km/s, 30 ps, 2.8%; branch 2 at q = (1/9, 0, −1/9), ×2, 17 cm⁻¹, 2.4 km/s, 100 ps, 2.7%; branch 3 at q = (0, 1/5, 0), ×2, 26 cm⁻¹, 4.5 km/s, 22 ps, 2.1%; branch 3 at q = (1/9, 1/5, −1/9), ×4, 41 cm⁻¹, 4.5 km/s, 9.5 ps, 1.4%. The modes nearest Γ also stand for the longer waves that the mesh misses, so their shares, and those of the lowest frequencies, depend on the mesh. The four-phonon rates are sampled at random, so the lifetime and share of a mode that is scattered mostly that way can be far off.", "It would be 16% higher without four-phonon scattering, the same with one isotope of each element, and 1% lower by relaxation times, which treat every collision as resisting the flow. Tunnelling between modes gives 22% of it, or 0.48 W/(m K), which is left out of the shares of the heat above. Our own correction for the longest sound waves, which phono3py's mesh samples poorly, gives 10% of the conductivity. In grains of 100 nm, whose walls scatter every phonon, it is 1.74 W/(m K), or 80% as much. Of the heat in those grains, tunnelling aside, half is carried below 65 cm⁻¹ and nine tenths below 331, and the lowest three branches carry 50%. With the bulk crystal's tunnelling, the conductivity within such a grain is 1.78 W/(m K) along a, 1.68 along b and 1.77 along c. Tunnelling isn't calculated again for the mean values without four-phonon scattering, with one isotope of each element and in grains, but is held at 0.48 W/(m K).", "By the fitted force constants, the lowest optical mode at Γ is 64 cm⁻¹, moving the atoms mostly along a, with 92% of its kinetic energy on Ba (42% on Ba3 and 27% on Ba1); and the lowest mode of the waves that double the cell, at q = (0, 0, 1/2), is 46 cm⁻¹, moving the atoms mostly along a, with 99% of its kinetic energy on Ba (59% on Ba2 and 40% on Ba1).", "At 300 K its phonons are strongly damped. Heat then also shifts their frequencies, which is left out, and can change the value by a third or more. This cell is nearly made up of copies of a smaller one, whose branches it folds together, so tunnelling's share isn't settled. In our test, on structures that a learned potential relaxed and with its forces, practically pure MgO, Si and AlN in cells of 16 to 64 atoms got 11 to 25% less conductivity than in their own cells, and up to 22% of it counted as tunnelling, against under 1%.", "A separate calculation of its harmonic spectrum, by frozen waves, found no imaginary mode at its own wavevectors."]}, "run_times": {"this_property": ["Drawing of randomly displaced supercells: 2 s on 4 vCPUs (Intel Xeon).", "r²SCAN single point, 78 runs: from 7 s (60 atoms, 4 k-points) to 19 s (60 atoms, 2×2×2 k-mesh) on 16 vCPUs (AMD EPYC), summing to 14 min.", "r²SCAN single point, 44 runs: from 13 s (36 atoms, 4 k-points) to 24 s (36 atoms, 2×2×2 k-mesh) on 4 vCPUs (AMD EPYC), summing to 14 min.", "r²SCAN DFPT permittivity and Born charges with their ground state (12 atoms, 4×4×4 k-mesh, further k-points of its own for the field's response): 17 s on 16 vCPUs (AMD EPYC).", "phono3py and FourPhonon, phonon Boltzmann transport with three-phonon scattering and randomly sampled four-phonon processes, after a fit of force constants to given forces (12 atoms, 810 three-phonon q-points): 7.0 min on 16 vCPUs (AMD EPYC).", "Together these used 6.5 vCPU-hours."]}}